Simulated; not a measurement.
{"formula": "MnZr4S8", "space_group": "F-43m", "property": "magnetic ground state among collinear orders", "method": {"name": "r²SCAN", "program": "dft", "known_error": "On metals of V to Ni other than oxides and halides in our tests, it told rightly whether a magnet has a net moment or is an antiferromagnet in 82 of 96, made strong magnets' net moments 14% too large on average, and gave moments to 13 of 22 that have no magnetic order. Its competing phases and elements may have used one too. Put on one zero, their energies agreed within 0.13 meV per atom in nine of ten, but about one magnetic run in fifty ended in another state."}, "notes": ["The moments are spins alone, and a site's is that within a sphere whose radius is about 0.4 of its atom's shortest bond.", "Plain r²SCAN's moments in the antiferromagnetic metals that we tested were about right where the measured ones are large, but 1 to 2 μB too high where those are about 2 μB or less. Plain r²SCAN also gives moments, small or large, to many metals that have no magnetic order.", "Without a U, r²SCAN can turn an insulating sulfide or selenide with moments into a metal, as r²SCAN did GaV₄S₈ in our tests, though most such metals had no gap in HSE06 either."], "caution": "Some of these results are doubtful; see the notes after them.", "values": {"magnetic_order": "antiferromagnetic", "kind_of_order_is_decided_in_this_method": true, "net_moment_μB_per_formula_unit": 0.0, "site_moments_μB": {"Mn": [4.15, -4.15]}, "list_of_orders": [{"order": "the ground state's order (spins opposed in 2/3 of the Mn–Mn pairs at 7.45 Å)", "energy_meV_per_magnetic_atom": -14.8}, {"order": "spins opposed in half of the Mn–Mn pairs at 7.45 Å", "energy_meV_per_magnetic_atom": -12.3}, {"order": "parallel spins", "energy_meV_per_magnetic_atom": 0}]}, "structure": {"cell": {"a": 10.541}, "sites": [["Mn", "4a", 0, 0, 0], ["Zr", "16e", 0.3804, 0.3804, 0.3804], ["S", "16e", 0.1309, 0.1309, 0.1309], ["S", "16e", 0.6215, 0.6215, 0.6215]], "relaxed_in": "r²SCAN", "starting_structure": "a calculated one, made by putting other elements into a structure from the Materials Project or the Crystallography Open Database and relaxing it with the learned potential PET-OMat"}, "ground_state": {"method": "r²SCAN", "program": "dft", "energy_above_hull_meV_per_atom": 14}, "notes_on_the_results": {"notes": ["By their coarse meshes of k-points, the list's energies can be several meV off.", "Spins are opposed in 2/3 of the Mn–Mn pairs at 7.45 Å and in none at 10.54 Å. The spins form alternating (100) layers, 5.3 Å apart. With its spins parallel, the net moment is 4.61 μB per formula unit, which counts the spin outside the spheres too.", "This is the lowest state found from seven collinear starts. The list's distances and energies, per Mn, are from rougher runs with fewer k-points, on the structure relaxed from parallel spins. With the full k-points, and relaxed only where that promised a gain, this state lies 13.9 meV per Mn below parallel spins. Relaxing this order promised next to no gain, so its structure is the one to which the parallel start relaxed."]}}